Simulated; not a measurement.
{"formula": "IrPTe", "space_group": "Pca2_1", "property": "effective masses", "method": {"name": "r²SCAN without spin–orbit coupling or phonons, as the bare bands' conductivity masses, averaged over each edge's carriers at 300 K", "program": "The DFT code and BoltzTraP2 26.3.1", "known_error": "In our tests against HSE06 with spin–orbit coupling, r²SCAN's mean masses were 8% off for the electrons of 12 semiconductors and 13% off for the holes of nine, which were mostly too light."}, "notes": ["A carrier's mass is the harmonic mean over directions.", "The distance to the next band is the least at one k-point, among the states within 0.1 eV of the edge.", "Spin–orbit coupling on its heavy atoms can change the masses markedly.", "Coordinates of k are in the reciprocal axes of the conventional cell."], "caution": "The crystal's structure or ground state is in some doubt; see the notes after the results.", "structure": {"cell": {"a": 6.064, "b": 6.101, "c": 6.055}, "sites": [["Ir", "4a", 0.0201, 0.2228, 0], ["P", "4a", 0.122, 0.1185, 0.3703], ["Te", "4a", 0.1163, 0.6409, 0.1086]], "relaxed_in": "r²SCAN", "starting_structure": "a calculated one from the Alexandria database"}, "values": {"electron_mass_mₑ": 0.66, "electron_masses_by_direction_mₑ": {"along c": 0.53, "along a": 0.64, "along b": 0.92}, "electron_density_of_states_mass_mₑ": 0.65, "effective_density_of_conduction_states_at_300_K_per_cm3": 1.3e+19, "conduction_bottom_at": "Γ", "distance_to_the_next_conduction_band_eV": 0.67, "hole_mass_mₑ": 0.54, "hole_masses_by_direction_mₑ": {"along a": 0.38, "along b": 0.56, "along c": 0.89}, "hole_density_of_states_mass_mₑ": 1.3, "effective_density_of_valence_states_at_300_K_per_cm3": 3.8e+19, "valence_top_at": "near k = (0.43, 0.4, 0)", "distance_to_the_next_valence_band_eV": 0.0}, "ground_state": {"method": "r²SCAN", "program": "dft", "energy_above_hull_meV_per_atom": 5, "magnetic_order": "none"}, "notes_on_the_results": {"notes": ["The remaining notes are on the crystal's structure and ground state.", "Without spin–orbit coupling, a narrow gap in r²SCAN of a compound of Sb, Te, Hg or Tl can be too wide as well as too narrow."]}, "run_times": {"this_property": ["r²SCAN single point with band energies, 2 runs (12 atoms, 96 k-points): 15 s (bands at 1 k-point) and 31 s (bands at 54 k-points) on 4 vCPUs (AMD EPYC).", "r²SCAN single point with band energies, 5 runs (12 atoms, 96 k-points): from 16 s (bands at 255 k-points) to 27 s (bands at 320 k-points) on 16 vCPUs (AMD EPYC), summing to 1.9 min.", "BoltzTraP2, band interpolation and Boltzmann transport (12 atoms, 5 bands, 813 irreducible k-points): 35 s on 4 vCPUs (AMD EPYC).", "Together these used 36 vCPU-minutes."]}}